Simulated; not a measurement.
{"material": "ZnO with Cd on 25% of the cation sites, stress-free", "wanted": "its permittivity, stiffness and piezoelectric constants", "series": ["ZnO with 12 X on cation sites, in a cell of 48 formula units, stress-free: the element X changes", "ZnO with n Cd on cation sites, in a cell of 48 formula units, stress-free: the number n changes"], "method": "Plane-wave PAW DFT in our DFT code, at 0 K, in a neutral periodic cell of 48 formula units, Zn36Cd12O48, with a smooth cutoff centred at 570 eV (510 in HSE06). Structures were searched with the learned potential PET-MAD, and relaxed on the forces of r²SCAN+rVV10. The cations are in one fixed quasi-random arrangement. The cell's a and c are relaxed, and it keeps its hexagonal shape. Values in r²SCAN, PBEsol, LDA and HSE06 are each relaxed again in that functional, on its own lattice. Gaps are between the last filled and the first empty level on four k-points that include Γ, after a search for lower electronic states. Optical permittivities and Born charges are by perturbation theory, on k-points that our DFT code refines. The ions' harmonic response, the stiffness and the Berry phases are by finite differences on a shifted 2×2×2 k-mesh, and in HSE06 on those four points.", "definitions": "Permittivities are relative and at fixed strain, stiffnesses are at fixed field, and piezoelectric constants are the proper ones. All are those of one domain, with no part from moving walls, hopping defects or a change of phase. Axis 3 is c, from a cation to the anion that it bonds along c, and the tensors are averaged about it. d33f = e33/C33 and e31f = e31 − e33·C13/C33 are a clamped film's, kt² = e33²/(e33² + ε₀·ε33·C33), and the sound speed is the longitudinal one at open circuit. The effective polar frequency is that at which one vibration with all the Born charges' strength would give the ions' part of the permittivity. The shifts are means along axis 3, for a field or a strain along it, and linearity is tested only there. Coordinations are Hoppe's effective ones.", "known_errors": ["Mean errors of r²SCAN+rVV10 against measurements at room temperature, with marks that were set beforehand: undoped wurtzites' stiffness, 5% on 15 values (mark 10%); undoped wurtzites' piezoelectric constants, 17% on 6 values (mark 20%); undoped wurtzites' static permittivity, 8% on 5 values (mark 15%); d33 in wurtzite alloys other than AlScN, 57% on 4 values (mark 30%), which misses; their gain in d33, 37% on 6 changes with doping (mark 50%); wurtzites' optical permittivity, 12% on 11 values (mark 10%) and 37% on 5 changes with doping (mark 50%), which misses.", "For ZnO and its alloys alone, the sizes were off by these amounts: static permittivity +12 to +18% (2 values); constants e +9 to +43% (3 values); constants d +71 to +122% (2 values); stiffness −19 to +14% (5 values); optical permittivity +13 to +20% (7 values).", "Most alloys' measured values are films' or resonators', and laboratories differ by up to about half, so that error may not all be the method's. Strained films, GaN's piezoelectric constants and hosts other than AlN, GaN and ZnO weren't checked against measurements.", "Against denser k-meshes, in three alloys, the semilocal permittivities, stiffnesses and e33 moved by 0.2% at most, and the shears' e by under 2%.", "In 8 polar cells VASP, along our DFT code's patterns of shifts, differed on average by 12.6% in the ions' part of ε33, 1.2% in e33 and 0.3% in C33.", "In 12 nitride alloys, the standard deviation between two or three quasi-random arrangements was 0 to 8% in e33, 1 to 12% in d33f and 0 to 5% in ε33."], "doubts": ["Some of these results are doubtful; see the notes after them."], "phases": {"wurtzite": {"static_permittivity_33": {"r²SCAN+rVV10": 10.57, "r²SCAN": 10.67, "PBEsol": 12.63, "LDA": 11.8, "HSE06": 9.7}, "static_permittivity_11": {"r²SCAN+rVV10": 9.69, "r²SCAN": 9.73, "PBEsol": 12.02, "LDA": 11.27, "HSE06": 8.64}, "optical_permittivity_33": {"r²SCAN+rVV10": 5.06, "r²SCAN": 4.97, "PBEsol": 6.57, "LDA": 6.3, "HSE06": 4.03}, "optical_permittivity_11": {"r²SCAN+rVV10": 5.05, "r²SCAN": 4.95, "PBEsol": 6.84, "LDA": 6.52, "HSE06": 3.97}, "e33_C_per_m2": {"r²SCAN+rVV10": 1.46, "r²SCAN": 1.39, "PBEsol": 1.36, "LDA": 1.44, "HSE06": 1.25}, "e31_C_per_m2": {"r²SCAN+rVV10": -0.68, "r²SCAN": -0.65, "PBEsol": -0.65, "LDA": -0.7, "HSE06": -0.57}, "e15_C_per_m2": {"r²SCAN+rVV10": -0.54, "r²SCAN": -0.51, "PBEsol": -0.51, "LDA": -0.56, "HSE06": -0.44}, "d33_pm_per_V": {"r²SCAN+rVV10": 19.0, "r²SCAN": 17.2, "PBEsol": 16.9, "LDA": 17.1, "HSE06": 13.7}, "d31_pm_per_V": {"r²SCAN+rVV10": -9.1, "r²SCAN": -8.2, "PBEsol": -8.2, "LDA": -8.3, "HSE06": -6.4}, "d15_pm_per_V": {"r²SCAN+rVV10": -18.2, "r²SCAN": -16.2, "PBEsol": -17.2, "LDA": -18.0, "HSE06": -12.2}, "d33f_pm_per_V": {"r²SCAN+rVV10": 7.9, "r²SCAN": 7.56, "PBEsol": 7.47, "LDA": 7.19, "HSE06": 6.73}, "e31f_C_per_m2": {"r²SCAN+rVV10": -1.57, "r²SCAN": -1.46, "PBEsol": -1.44, "LDA": -1.55, "HSE06": -1.25}, "thickness_coupling_kt2_percent": {"r²SCAN+rVV10": 10.9, "r²SCAN": 10.0, "PBEsol": 8.3, "LDA": 9.0, "HSE06": 8.9}, "C33_GPa": {"r²SCAN+rVV10": 184, "r²SCAN": 184, "PBEsol": 182, "LDA": 200, "HSE06": 186}, "C11_GPa": {"r²SCAN+rVV10": 187, "r²SCAN": 185, "PBEsol": 180, "LDA": 196, "HSE06": 189}, "C12_GPa": {"r²SCAN+rVV10": 126, "r²SCAN": 121, "PBEsol": 116, "LDA": 131, "HSE06": 113}, "C13_GPa": {"r²SCAN+rVV10": 113, "r²SCAN": 108, "PBEsol": 105, "LDA": 118, "HSE06": 100}, "C44_GPa": {"r²SCAN+rVV10": 30, "r²SCAN": 32, "PBEsol": 30, "LDA": 31, "HSE06": 36}, "sound_speed_along_c_km_per_s": {"r²SCAN+rVV10": 5.82, "r²SCAN": 5.81, "PBEsol": 5.71, "LDA": 5.9, "HSE06": 5.83}, "gap_eV": {"r²SCAN+rVV10": 0.76, "r²SCAN": 0.81, "PBEsol": 0.31, "LDA": 0.36, "HSE06": 2.0}, "lattice_constants_A": {"r²SCAN+rVV10": [3.319, 5.303], "r²SCAN": [3.33, 5.321], "PBEsol": [3.321, 5.324], "LDA": [3.278, 5.262], "HSE06": [3.341, 5.336]}, "what_explains_them_in_r²SCAN+rVV10": {"c_over_a": 1.597, "mean_u": 0.3824, "least_and_most_buckling_of_a_column_A": [0.43, 0.7], "volume_per_cation_site_A3": 25.3, "density_g_per_cm3": 6.113, "by_element": {"Zn": {"coordination": 4.0, "bond_A": 1.972, "bader_charge_e": 1.29, "born_charge_11_33_e": [2.14, 2.16], "shift_against_O_pm_per_MV_per_cm": 0.32, "shift_against_O_pm_per_percent_of_strain": 1.25}, "Cd": {"coordination": 4.0, "bond_A": 2.177, "bader_charge_e": 1.21, "born_charge_11_33_e": [2.23, 2.28], "shift_against_O_pm_per_MV_per_cm": 0.44, "shift_against_O_pm_per_percent_of_strain": 2.3}, "O": {"coordination": 3.8, "bond_A": 2.004, "bader_charge_e": -1.27, "born_charge_11_33_e": [-2.16, -2.19]}}, "largest_shear_stress_that_the_held_shape_leaves_GPa": 0.3, "effective_polar_frequency_11_33_per_cm": [387, 359], "ions'_part_of_the_permittivity_33": {"linear": 5.52, "between fields of ±1 MV/cm": 5.51}, "with_the_ions_clamped": {"e33_C_per_m2": -0.66, "C33_GPa": 281}, "ions'_part_of_e33_C_per_m2": {"linear": 2.12, "between strains of ±0.5%": 2.12}}}}, "changes": {"from": "ZnO, stress-free", "the wurtzite phase's static permittivity along c": {"r²SCAN+rVV10": 1.05, "r²SCAN": 1.02, "PBEsol": 1.77, "LDA": 1.69, "HSE06": 0.66, "methods_agree_on_the_sign": "yes"}, "the wurtzite phase's e33, in C/m²": {"r²SCAN+rVV10": 0.13, "r²SCAN": 0.13, "PBEsol": 0.11, "LDA": 0.12, "HSE06": 0.09, "methods_agree_on_the_sign": "yes"}, "the wurtzite phase's d33 with its plane clamped, in pm/V": {"r²SCAN+rVV10": 1.95, "r²SCAN": 1.85, "PBEsol": 1.72, "LDA": 1.68, "HSE06": 1.43, "methods_agree_on_the_sign": "yes"}, "the wurtzite phase's thickness coupling kt², in %": {"r²SCAN+rVV10": 2.3, "r²SCAN": 2.2, "PBEsol": 1.4, "LDA": 1.5, "HSE06": 1.8, "methods_agree_on_the_sign": "yes"}, "the wurtzite phase's C33, in GPa": {"r²SCAN+rVV10": -39, "r²SCAN": -37, "PBEsol": -35, "LDA": -39, "HSE06": -33, "methods_agree_on_the_sign": "yes"}}, "r²SCAN+rVV10_structure_of_the_wurtzite_phase": {"cell_A": [[9.958, 0.0, 0.0], [0.0, 11.499, 0.0], [0.0, 0.0, 10.606]], "fractional_positions": {"Zn": "0.9975 0.0058 0.9988; 0.1577 0.2525 0.0041; 0.9982 0.1637 0.2503; 0.1608 0.4131 0.2453; 0.9922 0.0035 0.5008; 0.1532 0.2536 0.4984; 0.9940 0.1671 0.7517; 0.1547 0.4140 0.7563; 0.9976 0.4977 0.9965; 0.0001 0.6692 0.2548; 0.1578 0.9223 0.2552; 0.9952 0.5009 0.5053; 0.1560 0.7530 0.5004; 0.9913 0.6639 0.7439; 0.1566 0.9189 0.7446; 0.3265 0.1749 0.2579; 0.5037 0.4110 0.2534; 0.5084 0.2484 0.4917; 0.3296 0.4938 0.0056; 0.5051 0.7451 0.9936; 0.5043 0.9230 0.2565; 0.5082 0.7511 0.5055; 0.5071 0.9150 0.7436; 0.8366 0.2504 0.9966; 0.6725 0.1621 0.2591; 0.6755 0.9979 0.5013; 0.8348 0.2491 0.5046; 0.6757 0.1615 0.7414; 0.8376 0.4149 0.7521; 0.6707 0.5037 0.9952; 0.8373 0.7491 0.9967; 0.8407 0.9183 0.2527; 0.6746 0.5018 0.5066; 0.8351 0.7513 0.5015; 0.6774 0.6705 0.7524; 0.8393 0.9158 0.7460", "Cd": "0.1546 0.7498 0.9970; 0.3333 0.9965 0.0116; 0.5077 0.2526 0.0094; 0.3330 0.0000 0.4892; 0.3267 0.1650 0.7437; 0.5057 0.4145 0.7451; 0.3353 0.6671 0.2478; 0.3281 0.4954 0.4901; 0.3302 0.6715 0.7481; 0.6739 0.9946 0.0001; 0.8385 0.4135 0.2497; 0.6700 0.6716 0.2478", "O": "0.9994 0.0032 0.1863; 0.1606 0.2481 0.1919; 0.9946 0.1654 0.4373; 0.1431 0.4123 0.4300; 0.9964 0.0065 0.6867; 0.1459 0.2563 0.6842; 0.9992 0.1688 0.9387; 0.1634 0.4159 0.9442; 0.0130 0.5112 0.1821; 0.1545 0.7612 0.2020; 0.9957 0.6633 0.4417; 0.1455 0.9139 0.4399; 0.9978 0.4999 0.6914; 0.1454 0.7564 0.6873; 0.9830 0.6539 0.9285; 0.1528 0.9265 0.9290; 0.3310 0.0048 0.2214; 0.5030 0.2426 0.2156; 0.3282 0.1875 0.4453; 0.5194 0.4141 0.4406; 0.3328 0.9806 0.6953; 0.5151 0.2372 0.6768; 0.3205 0.1762 0.9491; 0.5008 0.4314 0.9488; 0.3338 0.4822 0.1955; 0.5007 0.7707 0.1774; 0.3328 0.6844 0.4572; 0.5192 0.9108 0.4409; 0.3148 0.4898 0.6946; 0.5178 0.7514 0.6903; 0.3410 0.6580 0.9573; 0.5000 0.9038 0.9280; 0.6721 0.9991 0.2055; 0.8324 0.2343 0.1828; 0.6742 0.1626 0.4452; 0.8338 0.4138 0.4547; 0.6732 0.9966 0.6895; 0.8347 0.2524 0.6908; 0.6812 0.1705 0.9261; 0.8329 0.4147 0.9418; 0.6556 0.4938 0.1804; 0.8502 0.7596 0.1826; 0.6707 0.6654 0.4529; 0.8358 0.9137 0.4396; 0.6859 0.5091 0.6923; 0.8351 0.7540 0.6870; 0.6725 0.6680 0.9410; 0.8522 0.9079 0.9311"}}, "notes_on_the_results": {"doubts": ["In PBEsol and LDA the wurtzite phase's gap is under 0.6 eV, where a functional's error in the gap can weigh heavily on the responses."]}, "run_times": ["one phase's search with PET-MAD, and its r²SCAN+rVV10 relaxations in our DFT code, 2 runs (96 atoms): 112 to 155 s each on 4 vCPUs (AMD EPYC).", "r²SCAN+rVV10 relaxations and responses to fields and strains, for 1 phase, in our DFT code (96 atoms): 111 s on one H200.", "the phases relaxed again in r²SCAN, in our DFT code, with steps from PET-MAD (96 atoms): 32 s on 8 vCPUs (AMD EPYC).", "r²SCAN relaxations and responses to fields and strains, for 1 phase, in our DFT code (96 atoms): 75 s on one H200.", "the phases relaxed again in PBEsol, in our DFT code, with steps from PET-MAD (96 atoms): 34 s on 8 vCPUs (AMD EPYC).", "PBEsol relaxations and responses to fields and strains, for 1 phase, in our DFT code (96 atoms): 64 s on one H200.", "the phases relaxed again in LDA, in our DFT code, with steps from PET-MAD (96 atoms): 56 s on 8 vCPUs (AMD EPYC).", "LDA relaxations and responses to fields and strains, for 1 phase, in our DFT code (96 atoms): 65 s on one H200.", "HSE06 relaxations and responses to fields and strains, for 1 phase, in our DFT code (96 atoms): 205 s on one H200."]}